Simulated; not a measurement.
{"series": "Exchange of hydroxide, oxide or water for C₂H₄O₂, to give Si(IV) with 2 × acetate, at a net charge of q", "what_changes": "the net charge q, by protons", "about": "These values are gathered from the members' own records, and the series may have further members that aren't given here. A pair of members is compared in the methods that have both. The methods disagree on it if two put it in opposite orders, each by more than any stated margin, and it's otherwise too close to tell if one is within that margin. Signs are counted likewise. A percentage is null where the mean size is within the margin. Agreement between methods doesn't show that they're right.", "quantities": [{"quantity": "log₁₀ K of exchange, with 12 outer waters", "methods_and_checks": ["Single points in def2-TZVPD and SMD water, with any CCSD(T) in a local approximation (DLPNO) and near its basis limit, on B3LYP-D4's structures and vibrations of the lowest forms that a learned potential proposed, at 25 °C. Any CCSD(T) has ωB97M-V's outer waters. All methods share their arrangements, which scatter by about 6 kJ/mol a solute, so small differences between members may be chance. We found too few measured constants of this sort to check it. As a rough guide, this is the check of our binding constants. Against 553 binding constants that were measured, or follow from measured constants, ωB97M-V's values with 12 outer waters were 2.5 powers of ten off on average (50% of their mean size), with a mean error of +1.8."], "members": [{"member": "q = 0", "note": "[Si(C₂H₃O₂)(OH)₃] + C₂H₄O₂ ⇌ [Si(C₂H₃O₂)₂(OH)₂(H₂O)].", "ωB97M-V": -8.2, "PBE0-D3(BJ)": -10.2, "r²SCAN-D4": -9.1}, {"member": "q = −1", "note": "[Si(C₂H₃O₂)(OH)₄]⁻ + C₂H₄O₂ ⇌ [Si(C₂H₃O₂)₂(OH)₃]⁻ + H₂O.", "ωB97M-V": 1.9, "PBE0-D3(BJ)": 1.5, "r²SCAN-D4": 1.3, "CCSD(T)": 2.0}, {"member": "q = −2", "note": "[SiO₂(C₂H₃O₂)(OH)]²⁻ + C₂H₄O₂ + H₂O ⇌ [Si(C₂H₃O₂)₂(OH)₄]²⁻.", "ωB97M-V": -1.8, "PBE0-D3(BJ)": -5.8, "r²SCAN-D4": -4.3, "CCSD(T)": -2.7}], "agreement": {"margin": 0.5, "all methods": {"on_each_member's_sign": {"agree": 3, "disagree": 0}, "on_each_pair's_order": {"agree": 3, "disagree": 0}}, "PBE0-D3(BJ) against ωB97M-V": {"on_each_member's_sign": {"agree": 3, "disagree": 0}, "on_each_pair's_order": {"agree": 3, "disagree": 0}, "mean_difference": -2.13, "mean_absolute_difference_as_percent_of_the_mean_size": 53.8, "mean_absolute_difference_in_changes_between_members_as_percent_of_their_mean_size": 35.6}, "r²SCAN-D4 against ωB97M-V": {"on_each_member's_sign": {"agree": 3, "disagree": 0}, "on_each_pair's_order": {"agree": 3, "disagree": 0}, "mean_difference": -1.33, "mean_absolute_difference_as_percent_of_the_mean_size": 33.6, "mean_absolute_difference_in_changes_between_members_as_percent_of_their_mean_size": 18.8}, "CCSD(T) against ωB97M-V": {"on_each_member's_sign": {"agree": 2, "disagree": 0}, "on_each_pair's_order": {"agree": 1, "disagree": 0}, "mean_difference": -0.4, "mean_absolute_difference_as_percent_of_the_mean_size": 27.0, "mean_absolute_difference_in_changes_between_members_as_percent_of_their_mean_size": 27.0}}}, {"quantity": "log₁₀ K of exchange, with no outer waters", "methods_and_checks": ["Single points in def2-TZVPD and SMD water, with any CCSD(T) in a local approximation (DLPNO) and near its basis limit, on B3LYP-D4's structures and vibrations of the lowest forms that a learned potential proposed, at 25 °C. Each species' form was chosen by ωB97M-V, allowing for outer waters, and so needn't be its lowest without them, or in another method. We found too few measured constants of this sort to check it. As a rough guide, this is the check of our binding constants. Against 553 binding constants that were measured, or follow from measured constants, ωB97M-V's values with no outer waters were 9.3 powers of ten off on average (185% of their mean size), with a mean error of +9.3."], "members": [{"member": "q = 0", "note": "[Si(C₂H₃O₂)(OH)₃] + C₂H₄O₂ ⇌ [Si(C₂H₃O₂)₂(OH)₂] + H₂O.", "ωB97M-V": -4.8, "PBE0-D3(BJ)": -5.1, "r²SCAN-D4": -5.1, "LC-ωPBE-D3(BJ)": -5.0, "CCSD(T)": -4.7}, {"member": "q = −1", "note": "[Si(C₂H₃O₂)(OH)₄]⁻ + C₂H₄O₂ ⇌ [Si(C₂H₃O₂)₂(OH)₃]⁻ + H₂O.", "ωB97M-V": 1.0, "PBE0-D3(BJ)": 1.5, "r²SCAN-D4": 1.4, "LC-ωPBE-D3(BJ)": 1.3, "CCSD(T)": 1.2}, {"member": "q = −2", "note": "[SiO₂(C₂H₃O₂)(OH)]²⁻ + C₂H₄O₂ + H₂O ⇌ [Si(C₂H₃O₂)₂(OH)₄]²⁻.", "ωB97M-V": 4.3, "PBE0-D3(BJ)": 3.3, "r²SCAN-D4": 5.2, "LC-ωPBE-D3(BJ)": 3.3, "CCSD(T)": 3.3}], "agreement": {"margin": 0.5, "all methods": {"on_each_member's_sign": {"agree": 3, "disagree": 0}, "on_each_pair's_order": {"agree": 3, "disagree": 0}}, "PBE0-D3(BJ) against ωB97M-V": {"on_each_member's_sign": {"agree": 3, "disagree": 0}, "on_each_pair's_order": {"agree": 3, "disagree": 0}, "mean_difference": -0.267, "mean_absolute_difference_as_percent_of_the_mean_size": 17.8, "mean_absolute_difference_in_changes_between_members_as_percent_of_their_mean_size": 16.5}, "r²SCAN-D4 against ωB97M-V": {"on_each_member's_sign": {"agree": 3, "disagree": 0}, "on_each_pair's_order": {"agree": 3, "disagree": 0}, "mean_difference": 0.333, "mean_absolute_difference_as_percent_of_the_mean_size": 15.8, "mean_absolute_difference_in_changes_between_members_as_percent_of_their_mean_size": 13.2}, "LC-ωPBE-D3(BJ) against ωB97M-V": {"on_each_member's_sign": {"agree": 3, "disagree": 0}, "on_each_pair's_order": {"agree": 3, "disagree": 0}, "mean_difference": -0.3, "mean_absolute_difference_as_percent_of_the_mean_size": 14.9, "mean_absolute_difference_in_changes_between_members_as_percent_of_their_mean_size": 14.3}, "CCSD(T) against ωB97M-V": {"on_each_member's_sign": {"agree": 3, "disagree": 0}, "on_each_pair's_order": {"agree": 3, "disagree": 0}, "mean_difference": -0.233, "mean_absolute_difference_as_percent_of_the_mean_size": 12.9, "mean_absolute_difference_in_changes_between_members_as_percent_of_their_mean_size": 13.2}}}, {"quantity": "the product's shortest bond from the centre to that ligand, in Å", "methods_and_checks": ["B3LYP-D4 in C-PCM water, with no outer waters. Each species' form was chosen by ωB97M-V, allowing for outer waters, and so needn't be its lowest without them, or in another method."], "members": [{"member": "q = 0", "note": "In [Si(C₂H₃O₂)₂(OH)₂].", "B3LYP-D4": 1.667}, {"member": "q = −1", "note": "In [Si(C₂H₃O₂)₂(OH)₃]⁻.", "B3LYP-D4": 1.841}, {"member": "q = −2", "note": "In [Si(C₂H₃O₂)₂(OH)₄]²⁻.", "B3LYP-D4": 1.996}]}]}